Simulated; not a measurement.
{"formula": "CaPb2SnSe4", "space_group": "P2/m", "property": "spin–orbit splittings at the band edges", "method": {"name": "r²SCAN with spin–orbit coupling", "program": "dft", "known_error": "In our tests on 11 semiconductors with no atom heavier than tellurium, r²SCAN's split-off energies were typically 5% under the measured ones (in Carrier and Wei, arXiv:cond-mat/0403409), while its gaps are usually too narrow, and its spin splittings have had only one test against measurement (Sakano et al., arXiv:1205.3005)."}, "notes": ["The bands, and so the gap, were made self-consistent with spin–orbit coupling, with no atom moved.", "The remaining notes are on the crystal's structure and ground state.", "Without spin–orbit coupling, the gap in r²SCAN+rVV10 of a compound of Pb, Bi or Po can be far wider than the real one, as it is in PbTe and Bi₂Te₃.", "With spin–orbit coupling a gap in r²SCAN+rVV10 is usually too narrow, so it needn't be nearer the real one than the gap without."], "values": {"r²SCAN_gap_without_the_coupling_eV": 0.31, "r²SCAN_gap_with_the_coupling_eV": 0.0}, "structure": {"cell": {"a": 7.42, "b": 4.27, "c": 7.425, "beta": 109.33}, "sites": [["Ca", "1a", 0, 0, 0], ["Pb", "1e", 0.5, 0.5, 0], ["Pb", "1g", 0.5, 0, 0.5], ["Sn", "1f", 0, 0.5, 0.5], ["Se", "2m", 0.2396, 0, 0.7491], ["Se", "2n", 0.2377, 0.5, 0.2437]], "relaxed_in": "r²SCAN+rVV10", "starting_structure": "a calculated one from the Alexandria database"}, "ground_state": {"method": "r²SCAN+rVV10", "program": "dft", "energy_above_hull_meV_per_atom": 26, "magnetic_order": "none"}, "notes_on_the_results": {"notes": ["With the coupling any gap is under 0.05 eV in this functional, so there are no band edges to tell of."]}, "run_times": {"this_property": ["r²SCAN single point, 2 runs (8 atoms): 12 s (48 k-points) and 29 s (168 k-points) on 4 vCPUs (Intel Xeon).", "r²SCAN single point with band energies (8 atoms, 120 k-points, bands at 191 k-points): 12 s on 16 vCPUs (Intel Xeon).", "r²SCAN single point with band energies, 2 runs (8 atoms, 120 k-points): 21 s (bands at 5 k-points) and 29 s (bands at 31 k-points) on 4 vCPUs (Intel Xeon).", "r²SCAN+SOC single point with band energies (8 atoms, 80 k-points, with a search for the band edges over many further k-points): 17 s on 16 vCPUs (Intel Xeon).", "Together these used 14 vCPU-minutes."]}}